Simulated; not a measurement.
{"formula": "Ba4Sb2SiSe11", "space_group": "Cmc2_1", "property": "band gap under pressure", "method": {"name": "r²SCAN+rVV10, from cells of slightly less and more volume with the shape and atoms relaxed, at 0 K", "program": "dft", "known_error": "In our tests of r²SCAN on nine mostly stiff crystals without moments, the gap's dE/d ln V was on average 1.0 eV from the measured one and its dE/dP 7 meV per GPa, though a soft crystal's error per GPa can be many times that."}, "notes": ["The slopes leave out spin–orbit coupling, which can change them.", "The remaining notes are on the crystal's structure and ground state.", "The gap in r²SCAN+rVV10 is typically 20 to 30% too narrow, by our tests."], "caution": "Some of these results are doubtful; see the notes after them.", "values": {"gap_slope_with_pressure_meV_per_GPa": -47.0, "gap_slope_with_log_volume_eV": 1.59, "least_direct_gap_slope_with_log_volume_eV": 0.98, "hydrostatic_bulk_modulus_GPa": 33.9}, "structure": {"cell": {"a": 9.426, "b": 25.614, "c": 8.781}, "sites": [["Ba", "8b", 0.2456, 0.0384, 0], ["Ba", "8b", 0.247, 0.2904, 0.2633], ["Sb", "4a", 0, 0.1489, 0.3315], ["Sb", "4a", 0, 0.3551, 0.8311], ["Si", "4a", 0, 0.4206, 0.1725], ["Se", "4a", 0, 0.0299, 0.2838], ["Se", "4a", 0, 0.0538, 0.6553], ["Se", "4a", 0, 0.1162, 0.8557], ["Se", "4a", 0, 0.2335, 0.4911], ["Se", "4a", 0, 0.268, 0.9726], ["Se", "4a", 0, 0.3753, 0.3922], ["Se", "4a", 0, 0.4941, 0.7445], ["Se", "8b", 0.191, 0.4003, 0.0245], ["Se", "8b", 0.2179, 0.164, 0.1578]], "relaxed_in": "r²SCAN+rVV10", "starting_structure": "a calculated one from the Materials Project"}, "ground_state": {"method": "r²SCAN+rVV10", "program": "dft", "energy_above_hull_meV_per_atom": 0, "band_gap_eV": 1.22, "band_gap_with_spin_orbit_eV": 1.21, "magnetic_order": "none"}, "notes_on_the_results": {"notes": ["With 2% less and more volume (steps of 0.02 in ln V), and the shape and atoms relaxed, the pressure changes by +0.71 and −0.64 GPa, which is a bulk modulus of 33.9 GPa. Each 1% of volume changes a by 0.25%, b by 0.33% and c by 0.42%.", "The r²SCAN+rVV10 gap changes by −32 meV when squeezed and by +32 meV when stretched, so dE/d ln V is 1.59 eV and dE/dP is −47.0 meV per GPa.", "The least direct gap changes by −19 meV when squeezed and by +20 meV when stretched, so its dE/d ln V is 0.98 eV and its dE/dP is −29.0 meV per GPa.", "Its elastic constants didn't settle whether the structure is mechanically stable, and these results are for it with its symmetry kept.", "A slope of under 1 eV in the volume is within the method's error, so even its sign is unsure."]}, "run_times": {"this_property": ["r²SCAN+rVV10 relaxation in a fixed cell, 6 runs (36 atoms, 36 k-points): from 65 s (3 steps) to 2.5 min (6 steps) on 16 vCPUs (AMD EPYC), summing to 12 min.", "r²SCAN+rVV10 single point with band energies, 3 runs (36 atoms, 15 k-points, bands at 25 k-points): 35 to 49 s each on 16 vCPUs (AMD EPYC), summing to 2.1 min.", "Together these used 3.7 vCPU-hours."]}}